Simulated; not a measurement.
{"formula": "CuAsO4", "space_group": "I-4", "property": "spin–orbit splittings at the band edges", "method": {"name": "r²SCAN with spin–orbit coupling", "program": "dft", "known_error": "In our tests on 11 semiconductors with no atom heavier than tellurium, r²SCAN's split-off energies were typically 5% under the measured ones (in Carrier and Wei, arXiv:cond-mat/0403409), while its gaps are usually too narrow, and its spin splittings have had only one test against measurement (Sakano et al., arXiv:1205.3005)."}, "notes": ["The bands, and so the gap, were made self-consistent with spin–orbit coupling, with no atom moved.", "Coordinates of k are in the reciprocal axes of the conventional cell.", "The remaining notes are on the crystal's structure and ground state.", "In our tests on oxides and fluorides of Cu or Ag that is beyond divalent, the gap in r²SCAN was typically 45 to 65% narrower than HSE06's, which may itself be too wide."], "caution": "The crystal's structure or ground state is in some doubt; see the notes after the results.", "values": {"r²SCAN_gap_without_the_coupling_eV": 1.0, "r²SCAN_gap_with_the_coupling_eV": 0.99, "valence_top_at": "zone-boundary point k = (1, 0, 0)", "conduction_bottom_at": "near k = (0.07, 0.43, 0)", "valence_spin_splitting_meV": 0, "valence_spin_splitting_coefficient_α_eV_Å": "under 0.05", "conduction_spin_splitting_meV": 9}, "structure": {"cell": {"a": 5.628, "c": 4.828}, "sites": [["Cu", "2a", 0, 0, 0], ["As", "2c", 0, 0.5, 0.25], ["O", "8g", 0.132, 0.2944, 0.043]], "relaxed_in": "r²SCAN", "starting_structure": "a calculated one from the Alexandria database"}, "ground_state": {"method": "r²SCAN", "program": "dft", "energy_above_hull_meV_per_atom": 124, "magnetic_order": "none"}, "notes_on_the_results": {"notes": ["Without the coupling, neither edge is a threefold level that lies clear of the other bands, so no split-off energy is given.", "Spins at the valence edge: the band's two branches lie within 1 meV of each other. Near the zone-boundary point k = (1, 0, 0) they have no splitting that is linear in k, or one with a coefficient under 0.05 eV Å. The fit gives about 0.033, which is too small to be resolved here.", "Spins at the conduction edge: the band's two branches lie 9.2 meV apart. The edge is a valley away from the k-points at which time reversal makes them meet, so it has no linear coefficient.", "The remaining notes are on the crystal's structure and ground state.", "Another structure of this formula, one built by analogy with a form of AuAsO₄, in space group C2/c, lies 66 meV per atom below the crystal."]}, "run_times": {"this_property": ["r²SCAN+SOC single point with band energies (6 atoms, 108 k-points, with a search for the band edges over many further k-points): 10 s on 16 vCPUs (Intel Xeon)."]}}